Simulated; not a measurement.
{"material": "amorphous Si₇₁Al₂₉ oxynitride with 40% N", "family": "silicate glasses and oxynitrides", "design": {"base": "Si", "second": "Al", "second_percent": 29, "third": null, "third_percent": 0, "fourth": null, "fourth_percent": 0, "nitrogen": 40}, "nominal_atomic_percent": {"Al": 11.39, "N": 24.29, "O": 36.43, "Si": 27.89}, "method": "The learned potential PET-MAD-S 1.6 cooled 6 melts of about 100 atoms (starting temperature 3800 to 4200 K) at 83 to 92 K/ps, with its pressure corrected to DFT's, to 45% of their starting temperature, and then to 300 K in a few ps. r²SCAN+rVV10 then relaxed each glass's atoms and volume at 0 K. Springs kept the hot anions from pairing. So fast a quench leaves more disorder than a real glass has, and the composition may really crystallise or unmix. VASP then calculated the cells in r²SCAN+rVV10 at one k-point, without spin. A cell counts as relaxed if no force is over 0.15 eV/Å. A learned potential proposes how the ions follow a strain or a field, and directions in which it slides are pinned. That can leave one cell's modulus a fifth too high. The moduli are Voigt's averages, an upper bound. Neighbours are counted within 1.32 times the cation's usual distance to its three nearest anions, and their means are over the cations. The mean bond length averages each kind of bond's median. The formation energy is from the elements' crystals and molecules, whose runs had their own cutoff and k-meshes, with no correction. The electrons' responses are plain r²SCAN's. The spectrum is of independent electrons on a finer mesh, with the empty bands raised by HSE06's shift. Tauc's line is fitted where α is 30,000 to 200,000 per cm, and no gap is given where it ends well below the cells' lowest transitions. The index is at 633 nm, from ε∞ in a finite field, with that spectrum's dispersion.", "check_against_measurements": {"summary": "Against measurements on dense films and bulk glasses of oxides and oxynitrides, this method's mean error, and its root-mean-square error in a change, were: density 1% low and 5% (45 cases); Young's modulus 18% low and 21% (29 cases); index 1% high and 3% (34 cases); dielectric constant κ 3% low and 37% (76 cases); Tauc gap 13% low and 23% (31 cases, and 1 with no value). Over amorphous materials of all sorts, they were 1% high and 2% for 50 bond lengths, and 1% high and 13% for 53 coordination numbers. No formation energy or thermal conductivity was compared.", "properties": {"density": {"bar": "met", "least_change_taken_as_resolved": "12%"}, "Young's modulus": {"bar": "missed, with an error in a change of 21% (23% among films), against a bar of 11% and 64% for predicting no change", "least_change_taken_as_resolved": "26%"}, "refractive index": {"bar": "missed, with an error in a change of 4.1% among films, against a bar of 3.5% and 19% for predicting no change", "least_change_taken_as_resolved": "7%"}, "dielectric constant κ": {"bar": "missed, with an error in a change of 37% (45% among films), against a bar of 15% and 90% for predicting no change", "least_change_taken_as_resolved": "57%"}, "Tauc gap": {"bar": "missed, with an error in a change of 23%, against a bar of 9% and 39% for predicting no change", "least_change_taken_as_resolved": "26%"}, "mean bond length": {"bar": "missed, with an error in a change of 2.7% among films, against a bar of 2% and 22% for predicting no change", "least_change_taken_as_resolved": "4%"}, "mean coordination number": {"bar": "missed, with an error in a change of 13% (15% among films), against a bar of 10% and 69% for predicting no change", "least_change_taken_as_resolved": "17%"}}}, "density_g_per_cm3": {"mean": 2.803, "standard_error": 0.023, "cells": 6}, "youngs_modulus_gpa": {"mean": 153.611, "standard_error": 3.726, "cells": 6}, "refractive_index": {"mean": 1.743, "standard_error": 0.003, "cells": 4}, "static_dielectric_constant": {"mean": 6.397, "standard_error": 0.059, "cells": 4}, "tauc_gap_ev": {"mean": 5.283, "standard_error": 0.134, "cells": 4}, "mean_coordination": {"mean": 4.068, "standard_error": 0.019, "cells": 6}, "mean_bond_length_angstrom": {"mean": 1.729, "standard_error": 0.004, "cells": 6}, "formation_energy_ev_per_atom": {"mean": -2.166, "standard_error": 0.013, "cells": 6}, "reuss_lower_bound_on_youngs_modulus_gpa": 147.128, "neighbours": {"Al": {"N": {"number": 1.824, "median_distance_angstrom": 1.883}, "O": {"number": 2.441, "median_distance_angstrom": 1.808}}, "N": {"Al": {"number": 0.849, "median_distance_angstrom": 1.883}, "Si": {"number": 2.26, "median_distance_angstrom": 1.723}}, "O": {"Al": {"number": 0.758, "median_distance_angstrom": 1.808}, "Si": {"number": 1.553, "median_distance_angstrom": 1.641}}, "Si": {"N": {"number": 1.964, "median_distance_angstrom": 1.723}, "O": {"number": 2.024, "median_distance_angstrom": 1.641}}}, "spectrum": {"note": "Near and below the gap it includes the defect states that so fast a quench leaves.", "photon_energy_ev": [4.3, 4.8, 5.3, 5.8, 6.3, 6.8, 7.3, 7.8, 8.3], "epsilon_2": [0.003, 0.024, 0.062, 0.126, 0.275, 0.57, 0.884, 1.252, 1.674]}, "notes_on_the_results": {"remarks": ["HSE06's highest filled and lowest empty levels at Γ, which may be a defect's, lie 3.65, 5.04, 4.43, 4.36 eV apart in the cells. It puts the six levels on each side of the gap 0.97 eV further apart, on average, than r²SCAN does.", "Tauc's line is fitted to the cells' mean r²SCAN spectrum of independent electrons, raised by that much, where α is 30,000 to 200,000 cm⁻¹. α first reaches 10,000 cm⁻¹ at 5.40 eV and 100,000 cm⁻¹ at 6.85 eV.", "The cells' own indices are 1.739, 1.739, 1.748, 1.749, and those cells' mean density is 2.774 g/cm³."]}, "run_times": ["melt and quench on the learned potential PET-MAD-S 1.6 (with VASP's single points, to correct its pressure), 6 runs (97 to 102 atoms): 5,363 to 13,672 s each on 4 vCPUs (AMD EPYC, Intel Xeon).", "r²SCAN+rVV10 relaxation in VASP, 6 runs (97 to 102 atoms): 176 to 433 s each on 16 vCPUs (AMD EPYC, Intel Xeon).", "r²SCAN response to a field in VASP, 4 runs (97 to 102 atoms): 531 to 743 s each on 16 vCPUs (AMD EPYC, Intel Xeon).", "r²SCAN+rVV10 force constants in VASP, 4 runs (97 to 102 atoms): 479 to 1,398 s each on 16 vCPUs (AMD EPYC, Intel Xeon).", "r²SCAN+rVV10 elastic constants in VASP, 6 runs (97 to 102 atoms): 586 to 1,318 s each on 16 vCPUs (AMD EPYC, Intel Xeon).", "HSE06 levels in VASP, 4 runs (97 to 102 atoms): 90 to 137 s each on 16 vCPUs (AMD EPYC, Intel Xeon).", "r²SCAN optical spectrum in VASP, 4 runs (97 to 102 atoms): 376 to 514 s each on 16 vCPUs (AMD EPYC)."]}